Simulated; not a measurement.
{"formula": "CuScOTe", "space_group": "P4/nmm", "property": "effective masses", "method": {"name": "r²SCAN without spin–orbit coupling or phonons, as the bare bands' conductivity masses, averaged over each edge's carriers at 300 K", "program": "The DFT code and BoltzTraP2 26.3.1", "known_error": "In our tests against HSE06 with spin–orbit coupling, r²SCAN's mean masses were 8% off for the electrons of 12 semiconductors and 13% off for the holes of nine, which were mostly too light."}, "notes": ["A carrier's mass is the harmonic mean over directions.", "The distance to the next band is the least at one k-point, among the states within 0.1 eV of the edge.", "Spin–orbit coupling on its heavy atoms can change the masses markedly.", "Coordinates of k are in the reciprocal axes of the conventional cell.", "The remaining notes are on the crystal's structure and ground state.", "r²SCAN puts Cu's and Ag's filled d levels too high, so such a compound's gap is typically 0.6 to 1.1 eV too narrow, and can close."], "caution": "Some of these results are doubtful; see the notes after them.", "values": {"electron_mass_mₑ": 1.5, "electron_masses_by_direction_mₑ": {"in the ab plane": 2.3, "along c": 0.85}, "electron_density_of_states_mass_mₑ": 5.4, "effective_density_of_conduction_states_at_300_K_per_cm3": 3.1e+20, "conduction_bottom_at": "near k = (0.45, 0.45, 0.02)", "distance_to_the_next_conduction_band_eV": 0.0, "hole_mass_mₑ": 0.47, "hole_masses_by_direction_mₑ": {"in the ab plane": 0.34, "along c": 2.2}, "hole_density_of_states_mass_mₑ": 2.4, "effective_density_of_valence_states_at_300_K_per_cm3": 9.4e+19, "valence_top_at": "near k = (0.32, 0, 0)", "distance_to_the_next_valence_band_eV": 0.22}, "structure": {"origin_choice": 2, "cell": {"a": 3.794, "c": 9.343}, "sites": [["Cu", "2a", 0.75, 0.25, 0], ["Sc", "2c", 0.25, 0.25, 0.3984], ["O", "2b", 0.75, 0.25, 0.5], ["Te", "2c", 0.25, 0.25, 0.802]], "relaxed_in": "r²SCAN", "starting_structure": "a calculated one from the Open Quantum Materials Database"}, "ground_state": {"method": "r²SCAN", "program": "dft", "energy_above_hull_meV_per_atom": 100, "magnetic_order": "none"}, "notes_on_the_results": {"notes": ["Two bands meet at the conduction bottom, to within 5 meV.", "With spin–orbit coupling the valence top is at Γ, so the holes' masses may differ from these."]}, "run_times": {"this_property": ["r²SCAN single point with band energies, 2 runs (8 atoms, 192 k-points): 6 s (bands at 2 k-points) and 9 s (bands at 50 k-points) on 4 vCPUs (AMD EPYC).", "r²SCAN single point with band energies, 5 runs (8 atoms, 192 k-points): from 7 s (bands at 251 k-points) to 9 s (bands at 320 k-points) on 16 vCPUs (AMD EPYC), summing to 40 s.", "BoltzTraP2, band interpolation and Boltzmann transport (8 atoms, 6 bands, 739 irreducible k-points): 33 s on 4 vCPUs (AMD EPYC).", "Together these used 14 vCPU-minutes."]}}